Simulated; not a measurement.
{"material": "amorphous Si₈₂N₁₃C₅ at 2.309 g/cm³", "family": "covalent amorphous films", "design": {"base": "Si", "second": "C", "second_percent": 5, "third": "N", "third_percent": 13, "fourth": null, "fourth_percent": 0, "packing": 94}, "nominal_atomic_percent": {"C": 5.0, "N": 13.0, "Si": 82.0}, "method": "One cell of this glass, which learned potentials quenched from the melt and DFT then relaxed. One cell's values scatter about the glass's. Springs hindered gas molecules from forming while it was hot, and where there is Si they also hinder any O from bonding to C or H. The density is an input. So fast a quench leaves far more dangling bonds than a real film has, and the composition may really crystallise or unmix. VASP then calculated the cells in r²SCAN+rVV10 at one k-point, without spin. A cell counts as relaxed if no force is over 0.15 eV/Å. A learned potential proposes how the ions follow a strain or a field, and directions in which it slides are pinned. That can leave one cell's modulus a fifth too high. The moduli are Voigt's averages, an upper bound. Neighbours are counted within 0.4 Å of the sum of their covalent radii but not across four-membered rings, and their means are over the atoms other than hydrogen. The mean bond length averages each kind of bond's median, and leaves out bonds to hydrogen. The formation energy is from the elements' crystals and molecules, whose runs had their own cutoff and k-meshes, with no correction. The electrons' responses are plain r²SCAN's. The spectrum is of independent electrons on a finer mesh, with the empty bands raised by HSE06's shift. The index is at 633 nm, from ε∞ in a finite field, with that spectrum's dispersion. A defect's absorption can pull a cell's index below √ε∞.", "check_against_measurements": {"summary": "Against measurements on deposited films, at their measured densities, this method's mean error, and its root-mean-square error in a change, were: Young's modulus 15% high and 31% (9 cases, and 4 with no value); index 31% high and 76% (10 cases, and 7 with no value); dielectric constant κ 4% low and 23% (13 cases, and 1 with no value). Over amorphous materials of all sorts, they were 1% high and 2% for 50 bond lengths, and 1% high and 13% for 53 coordination numbers. The index did no better than predicting no change. No formation energy or thermal conductivity was compared.", "properties": {"Young's modulus": {"bar": "missed, with an error in a change of 31%, against a bar of 22% and 143% for predicting no change", "least_change_taken_as_resolved": "37%"}, "dielectric constant κ": {"bar": "missed, with an error in a change of 23%, against a bar of 15% and 40% for predicting no change", "least_change_taken_as_resolved": "27%"}, "mean bond length": {"bar": "missed, with an error in a change of 2.7% among films, against a bar of 2% and 22% for predicting no change", "least_change_taken_as_resolved": "4%"}, "mean coordination number": {"bar": "missed, with an error in a change of 13% (15% among films), against a bar of 10% and 69% for predicting no change", "least_change_taken_as_resolved": "17%"}}, "failed": {"refractive index": "an error in a change of 76%, against a bar of 3.5% and 18% for predicting no change"}}, "atoms_in_the_cell": {"C": 5, "N": 12, "Si": 80}, "density_g_per_cm3": 2.309, "youngs_modulus_gpa": 128.777, "mean_coordination": 3.856, "mean_bond_length_angstrom": 2.221, "formation_energy_ev_per_atom": 0.052, "pressure_gpa": -4.43, "bulk_modulus_gpa": 73.734, "shear_modulus_gpa": 53.261, "hse06_gap_between_levels_at_gamma_ev": 0.584, "failures": ["It gave no response to a field. Its ε∞ was very uneven or far too large, as a level in the gap can make it, and is left out."], "structure_from_the_learned_potential": {"cubic_cell_side_angstrom": 12.119, "positions_angstrom": {"C": [[8.614, 10.086, 5.999], [6.009, 5.814, 3.033], [2.857, 11.961, 0.436], [8.466, 6.663, 1.566], [6.081, 4.405, 0.409]], "N": [[2.719, 8.348, 9.401], [3.683, 7.302, 2.054], [3.603, 4.408, 2.256], [2.067, 3.513, 4.549], [5.856, 7.348, 0.248], [0.548, 1.927, 0.197], [3.579, 2.665, 12.092], [2.259, 1.881, 2.366], [3.601, 5.622, 11.801], [3.504, 4.179, 6.848], [3.158, 6.015, 4.551], [1.002, 5.297, 6.503]], "Si": [[5.175, 11.572, 5.32], [0.21, 2.028, 7.031], [9.794, 1.355, 10.428], [9.781, 6.774, 6.696], [10.661, 10.403, 8.553], [9.374, 4.545, 10.775], [9.602, 6.408, 0.066], [9.743, 10.194, 11.885], [6.004, 9.033, 9.212], [11.951, 5.852, 12.082], [7.262, 3.33, 5.53], [6.68, 7.28, 6.334], [9.48, 8.711, 4.912], [2.273, 1.619, 0.649], [3.006, 10.99, 10.916], [7.806, 9.029, 7.447], [3.867, 2.447, 6.593], [10.356, 10.893, 6.284], [3.787, 10.91, 3.421], [4.102, 5.87, 3.057], [5.414, 1.849, 4.936], [2.873, 4.064, 8.526], [6.401, 10.84, 0.119], [6.684, 8.586, 11.402], [2.83, 8.618, 2.899], [10.535, 1.005, 3.257], [9.074, 5.921, 3.212], [11.47, 6.149, 3.502], [0.432, 8.167, 2.616], [11.754, 9.654, 4.573], [11.954, 6.41, 5.849], [2.096, 0.567, 3.562], [8.325, 1.407, 6.458], [9.006, 11.342, 10.015], [0.194, 4.55, 1.967], [0.625, 4.271, 7.915], [4.877, 11.073, 9.347], [4.09, 7.204, 0.328], [2.193, 3.556, 2.836], [11.645, 4.462, 10.091], [1.155, 1.011, 8.968], [4.118, 10.453, 7.19], [12.077, 2.149, 10.649], [4.527, 8.112, 6.684], [0.139, 11.484, 3.111], [8.201, 0.164, 3.132], [9.229, 2.692, 0.164], [2.725, 8.664, 11.174], [4.149, 4.217, 0.618], [2.045, 9.415, 8.148], [4.597, 11.752, 1.397], [4.19, 7.51, 8.91], [0.711, 8.04, 0.199], [8.301, 8.347, 2.648], [8.236, 10.514, 1.568], [10.539, 1.107, 5.737], [6.636, 6.1, 1.216], [7.117, 3.106, 1.361], [7.008, 7.05, 4.043], [3.418, 1.781, 8.842], [12.066, 10.146, 11.643], [6.504, 0.349, 10.325], [9.672, 8.241, 8.616], [7.323, 4.344, 3.389], [8.053, 1.804, 8.865], [4.094, 5.45, 10.072], [1.003, 8.455, 6.122], [2.955, 7.712, 5.042], [7.758, 4.147, 9.125], [0.762, 10.864, 9.49], [7.573, 11.506, 5.332], [9.0, 8.2, 10.919], [2.457, 4.819, 5.608], [5.962, 4.164, 10.606], [11.335, 2.48, 1.372], [1.939, 1.972, 5.426], [1.455, 10.792, 1.204], [6.07, 1.321, 2.532], [4.73, 2.134, 10.771], [7.758, 5.263, 6.988]]}}, "structure_relaxed_by_dft": {"cubic_cell_side_angstrom": 12.119, "positions_angstrom": {"C": [[8.635, 10.078, 6.021], [5.993, 5.786, 3.039], [2.88, 11.966, 0.428], [8.461, 6.686, 1.574], [6.081, 4.416, 0.396]], "N": [[2.718, 8.345, 9.395], [3.676, 7.336, 2.058], [3.565, 4.43, 2.235], [2.059, 3.51, 4.549], [5.852, 7.364, 0.267], [0.533, 1.939, 0.197], [3.566, 2.679, 12.076], [2.261, 1.876, 2.357], [3.603, 5.646, 11.793], [3.492, 4.188, 6.842], [3.119, 6.023, 4.535], [0.98, 5.289, 6.502]], "Si": [[5.199, 11.562, 5.322], [0.203, 2.026, 7.03], [9.809, 1.365, 10.382], [9.769, 6.77, 6.675], [10.706, 10.328, 8.561], [9.377, 4.55, 10.781], [9.601, 6.378, 0.095], [9.738, 10.203, 11.829], [6.042, 9.018, 9.238], [11.953, 5.875, 0.009], [7.281, 3.303, 5.51], [6.67, 7.294, 6.325], [9.468, 8.708, 4.881], [2.27, 1.618, 0.635], [3.046, 10.973, 10.92], [7.829, 9.013, 7.476], [3.848, 2.447, 6.578], [10.384, 10.873, 6.303], [3.851, 10.898, 3.433], [4.083, 5.885, 3.053], [5.421, 1.838, 4.945], [2.849, 4.081, 8.52], [6.42, 10.852, 0.087], [6.713, 8.57, 11.419], [2.844, 8.695, 2.903], [10.547, 0.968, 3.256], [9.01, 5.919, 3.254], [11.401, 6.122, 3.508], [0.409, 8.118, 2.699], [11.779, 9.662, 4.589], [11.942, 6.409, 5.837], [2.098, 0.549, 3.55], [8.328, 1.392, 6.472], [9.108, 11.337, 9.931], [0.176, 4.537, 1.988], [0.604, 4.273, 7.916], [4.884, 11.046, 9.348], [4.082, 7.235, 0.328], [2.174, 3.554, 2.836], [11.654, 4.513, 10.114], [1.156, 1.029, 8.974], [4.104, 10.462, 7.187], [12.081, 2.193, 10.641], [4.52, 8.109, 6.677], [0.145, 11.425, 3.051], [8.198, 0.15, 3.144], [9.231, 2.665, 0.143], [2.714, 8.67, 11.177], [4.139, 4.23, 0.607], [2.019, 9.419, 8.154], [4.631, 11.763, 1.405], [4.197, 7.518, 8.898], [0.713, 8.078, 0.229], [8.263, 8.373, 2.639], [8.25, 10.535, 1.54], [10.555, 1.078, 5.745], [6.633, 6.101, 1.219], [7.111, 3.084, 1.323], [6.997, 7.052, 4.04], [3.402, 1.807, 8.828], [12.078, 10.195, 11.698], [6.433, 0.391, 10.336], [9.694, 8.176, 8.647], [7.331, 4.299, 3.368], [8.029, 1.852, 8.879], [4.076, 5.47, 10.066], [1.009, 8.445, 6.128], [2.95, 7.725, 5.032], [7.741, 4.192, 9.13], [0.824, 10.899, 9.562], [7.589, 11.498, 5.345], [9.021, 8.163, 10.948], [2.443, 4.825, 5.601], [5.941, 4.178, 10.591], [11.322, 2.475, 1.384], [1.932, 1.957, 5.419], [1.584, 10.664, 1.22], [6.071, 1.331, 2.516], [4.712, 2.158, 10.752], [7.719, 5.252, 6.965]]}}, "run_times": ["melt and quenches on learned NEPs in LAMMPS, and an anneal on PET-MAD-S 1.6, 6 runs (97 to 104 atoms): 3,921 to 4,773 s each on 4 vCPUs (AMD EPYC).", "r²SCAN+rVV10 relaxation in VASP, 6 runs (97 to 104 atoms): 535 to 1,389 s each on 16 vCPUs (AMD EPYC, Intel Xeon).", "r²SCAN response to a field in VASP, with no result: 76 s on 16 vCPUs (Intel Xeon).", "r²SCAN+rVV10 elastic constants in VASP, 6 runs (97 to 104 atoms): 713 to 1,786 s each on 16 vCPUs (AMD EPYC, Intel Xeon).", "HSE06 levels in VASP, 4 runs (97 to 104 atoms): 104 to 162 s each on 16 vCPUs (AMD EPYC, Intel Xeon).", "r²SCAN optical spectrum in VASP, 4 runs (97 to 104 atoms): 540 to 958 s each on 16 vCPUs (AMD EPYC).", "r²SCAN response to a field in VASP, 3 runs (97 to 103 atoms): 2,160 to 3,007 s each on 16 vCPUs (AMD EPYC).", "r²SCAN+rVV10 force constants in VASP, 3 runs (97 to 103 atoms): 914 to 1,218 s each on 16 vCPUs (AMD EPYC)."]}